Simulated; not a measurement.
{"material": "amorphous Zn₆₆Si₂₅W₉ oxide", "family": "amorphous oxide semiconductors", "design": {"base": "Zn", "second": "W", "second_percent": 9, "third": "Si", "third_percent": 25, "fourth": null, "fourth_percent": 0}, "nominal_atomic_percent": {"O": 58.85, "Si": 10.29, "W": 3.7, "Zn": 27.16}, "method": "One cell of this glass, which learned potentials quenched from the melt and DFT then relaxed. One cell's values scatter about the glass's. Springs kept the hot anions from pairing. So fast a quench leaves more disorder than a real glass has, and the composition may really crystallise or unmix. VASP then calculated the cells in r²SCAN+rVV10 at one k-point, without spin. A cell counts as relaxed if no force is over 0.15 eV/Å. A learned potential proposes how the ions follow a strain or a field, and directions in which it slides are pinned. That can leave one cell's modulus a fifth too high. The moduli are Voigt's averages, an upper bound. Neighbours are counted within 1.32 times the cation's usual distance to its three nearest anions, and their means are over the cations. The mean bond length averages each kind of bond's median. The formation energy is from the elements' crystals and molecules, whose runs had their own cutoff and k-meshes, with no correction. The electrons' responses are plain r²SCAN's. The spectrum is of independent electrons on a finer mesh, with the empty bands raised by HSE06's shift. Tauc's line is fitted where α is 30,000 to 200,000 per cm, and no gap is given where it ends well below the cells' lowest transitions. The index is at 633 nm, from ε∞ in a finite field, with that spectrum's dispersion.", "check_against_measurements": {"summary": "Against measurements on dense films and bulk glasses of oxides and oxynitrides, this method's mean error, and its root-mean-square error in a change, were: density 1% low and 5% (45 cases); Young's modulus 18% low and 21% (29 cases); index 1% high and 3% (34 cases); dielectric constant κ 3% low and 37% (76 cases); Tauc gap 13% low and 23% (31 cases, and 1 with no value). Over amorphous materials of all sorts, they were 1% high and 2% for 50 bond lengths, and 1% high and 13% for 53 coordination numbers. No formation energy or thermal conductivity was compared.", "properties": {"density": {"bar": "met", "least_change_taken_as_resolved": "12%"}, "Young's modulus": {"bar": "missed, with an error in a change of 21% (23% among films), against a bar of 11% and 64% for predicting no change", "least_change_taken_as_resolved": "26%"}, "refractive index": {"bar": "missed, with an error in a change of 4.1% among films, against a bar of 3.5% and 19% for predicting no change", "least_change_taken_as_resolved": "7%"}, "dielectric constant κ": {"bar": "missed, with an error in a change of 37% (45% among films), against a bar of 15% and 90% for predicting no change", "least_change_taken_as_resolved": "57%"}, "mean bond length": {"bar": "missed, with an error in a change of 2.7% among films, against a bar of 2% and 22% for predicting no change", "least_change_taken_as_resolved": "4%"}, "mean coordination number": {"bar": "missed, with an error in a change of 13% (15% among films), against a bar of 10% and 69% for predicting no change", "least_change_taken_as_resolved": "17%"}}}, "atoms_in_the_cell": {"O": 59, "Si": 10, "W": 4, "Zn": 27}, "density_g_per_cm3": 4.748, "youngs_modulus_gpa": 70.549, "mean_coordination": 4.244, "mean_bond_length_angstrom": 1.888, "formation_energy_ev_per_atom": -2.082, "static_dielectric_constant": 10.707, "refractive_index": 1.819, "bulk_modulus_gpa": 65.16, "shear_modulus_gpa": 26.732, "electronic_dielectric_constant": 3.202, "hse06_gap_between_levels_at_gamma_ev": 3.76, "failures": [], "structure_from_the_learned_potential": {"cubic_cell_side_angstrom": 10.979, "positions_angstrom": {"O": [[0.93, 8.188, 7.965], [4.833, 2.762, 9.842], [5.166, 0.217, 3.93], [4.916, 4.38, 5.221], [9.854, 0.799, 0.338], [7.799, 9.45, 0.81], [9.161, 8.17, 2.827], [9.518, 2.569, 7.369], [6.753, 5.324, 2.608], [7.402, 1.752, 9.521], [6.516, 6.442, 7.236], [4.274, 2.61, 3.048], [10.473, 10.172, 6.536], [10.457, 1.858, 4.636], [0.229, 9.549, 3.877], [7.941, 4.365, 9.006], [5.178, 7.307, 1.425], [2.713, 8.918, 10.357], [2.386, 0.252, 0.479], [2.496, 3.827, 10.798], [6.803, 3.672, 0.537], [10.974, 3.066, 10.271], [6.534, 7.831, 9.456], [2.63, 6.056, 6.059], [3.391, 6.312, 3.539], [8.599, 5.792, 0.615], [0.34, 10.51, 9.316], [4.278, 7.338, 8.149], [8.656, 10.45, 8.74], [5.994, 3.226, 7.413], [3.407, 3.822, 7.309], [9.444, 5.145, 3.188], [8.04, 0.657, 5.67], [4.837, 7.533, 5.328], [4.272, 1.922, 5.697], [8.892, 10.75, 3.014], [10.746, 5.537, 9.457], [1.595, 3.919, 3.956], [7.168, 6.826, 4.718], [9.367, 8.037, 8.452], [2.105, 6.462, 0.276], [6.785, 0.971, 1.273], [0.766, 4.362, 7.003], [7.434, 2.906, 3.301], [8.207, 4.348, 5.508], [0.12, 8.97, 1.219], [4.87, 10.096, 0.444], [0.265, 4.886, 1.218], [2.543, 0.812, 3.966], [9.243, 3.022, 1.388], [5.512, 5.279, 9.414], [0.771, 2.107, 1.597], [2.982, 9.19, 2.032], [2.286, 5.582, 8.732], [10.298, 6.832, 5.984], [0.579, 7.132, 3.221], [6.8, 8.95, 6.405], [2.442, 8.436, 5.018], [6.776, 9.231, 3.223]], "Si": [[2.224, 4.981, 7.203], [8.195, 9.409, 2.389], [5.627, 6.729, 8.677], [4.711, 3.306, 6.439], [3.321, 7.083, 4.986], [4.06, 1.38, 4.164], [6.325, 7.471, 5.942], [10.481, 2.27, 0.608], [10.793, 8.445, 2.664], [3.262, 9.84, 0.527]], "W": [[6.548, 3.3, 9.753], [1.103, 5.115, 10.688], [10.55, 9.437, 8.154], [8.293, 4.677, 1.856]], "Zn": [[8.497, 0.986, 7.585], [6.149, 7.239, 3.009], [8.36, 1.435, 2.313], [3.441, 4.355, 3.808], [2.225, 9.881, 3.656], [3.797, 4.396, 9.425], [5.9, 2.515, 1.995], [6.613, 4.446, 4.359], [6.703, 10.412, 4.995], [9.917, 10.915, 4.754], [2.634, 7.758, 8.925], [10.575, 6.509, 7.82], [10.951, 2.948, 6.111], [5.654, 10.586, 2.111], [8.061, 0.148, 10.68], [9.821, 3.688, 8.872], [0.476, 10.507, 0.263], [0.578, 7.971, 5.219], [1.074, 2.112, 3.51], [0.528, 5.243, 3.154], [9.003, 6.089, 4.874], [2.412, 2.075, 0.442], [3.282, 7.253, 1.725], [8.486, 2.452, 5.022], [7.582, 8.909, 8.255], [7.455, 4.577, 7.184], [6.073, 8.466, 0.227]]}}, "structure_relaxed_by_dft": {"cubic_cell_side_angstrom": 10.922, "positions_angstrom": {"O": [[0.941, 8.125, 7.893], [4.784, 2.715, 9.792], [5.133, 0.207, 3.893], [4.901, 4.38, 5.223], [9.838, 0.787, 0.317], [7.777, 9.365, 0.791], [9.123, 8.099, 2.834], [9.5, 2.562, 7.338], [6.659, 5.279, 2.552], [7.36, 1.702, 9.426], [6.499, 6.382, 7.189], [4.223, 2.606, 3.037], [10.4, 10.073, 6.463], [10.355, 1.855, 4.585], [0.233, 9.516, 3.818], [7.929, 4.327, 8.983], [5.108, 7.255, 1.378], [2.66, 8.91, 10.288], [2.404, 0.287, 0.48], [2.535, 3.877, 10.863], [6.775, 3.633, 0.512], [0.086, 3.056, 10.221], [6.514, 7.78, 9.394], [2.606, 6.038, 6.055], [3.369, 6.278, 3.534], [8.525, 5.809, 0.58], [0.395, 10.484, 9.216], [4.252, 7.267, 8.1], [8.655, 10.377, 8.698], [5.967, 3.234, 7.422], [3.354, 3.783, 7.271], [9.364, 5.102, 3.142], [7.97, 0.652, 5.666], [4.809, 7.51, 5.31], [4.303, 1.905, 5.684], [8.821, 10.684, 3.002], [10.673, 5.523, 9.452], [1.544, 3.889, 4.061], [7.11, 6.744, 4.667], [9.346, 7.97, 8.471], [2.037, 6.502, 0.301], [6.752, 0.95, 1.247], [0.7, 4.411, 6.993], [7.382, 2.895, 3.26], [8.206, 4.316, 5.468], [0.094, 8.893, 1.163], [4.871, 10.04, 0.392], [0.253, 4.846, 1.265], [2.516, 0.817, 3.997], [9.19, 3.015, 1.326], [5.5, 5.231, 9.377], [0.783, 2.098, 1.615], [2.995, 9.172, 2.021], [2.264, 5.539, 8.73], [10.206, 6.844, 5.949], [0.614, 7.091, 3.201], [6.807, 8.886, 6.353], [2.43, 8.423, 5.011], [6.723, 9.146, 3.194]], "Si": [[2.192, 4.964, 7.192], [8.152, 9.329, 2.375], [5.613, 6.672, 8.623], [4.688, 3.299, 6.432], [3.294, 7.06, 4.979], [4.038, 1.375, 4.157], [6.3, 7.415, 5.899], [10.457, 2.26, 0.6], [10.751, 8.387, 2.628], [3.264, 9.81, 0.507]], "W": [[6.503, 3.258, 9.661], [1.087, 5.111, 10.675], [10.503, 9.38, 8.108], [8.211, 4.655, 1.792]], "Zn": [[8.459, 1.001, 7.571], [6.084, 7.179, 2.963], [8.328, 1.43, 2.271], [3.394, 4.328, 3.84], [2.22, 9.851, 3.638], [3.77, 4.375, 9.43], [5.852, 2.493, 1.975], [6.595, 4.472, 4.345], [6.66, 10.351, 4.965], [9.846, 10.852, 4.729], [2.615, 7.719, 8.883], [10.502, 6.443, 7.775], [10.847, 3.02, 6.014], [5.62, 10.512, 2.084], [8.034, 0.131, 10.614], [9.836, 3.683, 8.825], [0.515, 10.435, 0.231], [0.565, 7.981, 5.226], [1.05, 2.09, 3.512], [0.502, 5.204, 3.19], [8.97, 6.085, 4.795], [2.44, 2.108, 0.48], [3.218, 7.219, 1.733], [8.394, 2.419, 4.963], [7.573, 8.842, 8.198], [7.5, 4.545, 7.155], [6.06, 8.402, 0.216]]}}, "run_times": ["melt and quench on the learned potential PET-MAD-S 1.6 (with VASP's single points, to correct its pressure), 6 runs (99 to 102 atoms): 1,779 to 3,825 s each on 16 vCPUs (AMD EPYC, Intel Xeon).", "r²SCAN+rVV10 relaxation in VASP, 6 runs (99 to 102 atoms): 802 to 5,619 s each on 16 vCPUs (AMD EPYC, Intel Xeon).", "r²SCAN response to a field in VASP, 4 runs (99 to 100 atoms): 3,057 to 4,876 s each on 16 vCPUs (AMD EPYC).", "r²SCAN+rVV10 force constants in VASP, 4 runs (99 to 100 atoms): 1,107 to 1,481 s each on 16 vCPUs (AMD EPYC).", "r²SCAN+rVV10 elastic constants in VASP, 6 runs (99 to 102 atoms): 1,733 to 2,941 s each on 16 vCPUs (AMD EPYC).", "HSE06 levels in VASP, 4 runs (99 to 100 atoms): 204 to 472 s each on 16 vCPUs (AMD EPYC, Intel Xeon).", "r²SCAN optical spectrum in VASP, 4 runs (99 to 100 atoms): 972 to 1,778 s each on 16 vCPUs (AMD EPYC, Intel Xeon).", "r²SCAN response to a field in VASP (again, by damped steps, as the Born charges had missed their sum rule) (100 atoms): 4,280 s on 16 vCPUs (AMD EPYC)."]}